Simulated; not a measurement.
{"material": "amorphous Hf₂Nb₂O₉ on Si₃Ge", "family": "amorphous insulators on silicon, germanium and other cubic channels", "design": {"channel": "Si3Ge", "host": "Hf", "guest": "Nb", "share": 0.5, "nitrogen": 0}, "what": "one periodic stack of amorphous Hf₂Nb₂O₉ and Si₃Ge(001), with two interfaces", "formula": "Hf18Nb18Ge24O97Si64", "method": "A stack is periodic, with two abrupt interfaces on Si₃Ge(001), and has no native oxide, interlayer, hydrogen or fixed charge. The insulator has just enough extra anions to take the electrons of the faces' cut bonds. The channel is an unstrained, ordered cell of eight atoms, and not a random alloy. The insulator was melted and quenched between the faces by the learned potential PET-MAD, with every mass set to 25 u, under restraints that keep the channel whole, its back bonds free of anions, the anions apart and the film unpolarised. Then r²SCAN relaxed it for up to about eight steps at one k-point, with the channel's inner planes held, and lined up the two sides by the potentials at their atoms. The insulator's edges are medians over 6 cells of the glass alone, which PET-MAD quenched and r²SCAN relaxed. They are from PBE0 with 1/ε∞ of exact exchange, in one snapshot of PET-MAD's zero-point and 300 K vibrations. The channel's edges are HSE06's at r²SCAN's lattice, with the valence edge raised as spin–orbit coupling raises r²SCAN's. The code is our DFT code, but for the channel's lattice and spin–orbit shift and the glass's ε∞, which are VASP's.", "check_against_measurements": {"summary": "This method failed its check, against internal photoemission from one group on 12 channels and photoemission from seven groups on silicon. Between channels, a change in the insulator's conduction edge over the channel's valence edge was 0.68 eV off (root mean square), where 0.5 was allowed and predicting no change gives 0.70. A change of insulator was 0.69 eV off for electrons, against 0.64, and 0.87 for holes, against 0.92. Without silica, both were about twice as far off as predicting no change. Against internal photoemission, the conduction edges of insulators other than silica lay 0.5 eV too low on silicon, on average, and 0.5 eV too high on germanium. Barriers for holes were 0.7 eV too high on average, and Al₂O₃'s and HfO₂'s on silicon 0.9 to 2.3 eV too high. Nine of the alloy channels weren't compared, SiGe among them. The channel's gap, which the barrier for electrons subtracts, is unchecked, as are the density, the permittivity and the bonds.", "properties": {}}, "caveats": ["The potential feels no long-range field, and it sets where the ions near the interface end up, and so the interface's dipole. Melting eight pairs again in r²SCAN moved their mean barriers by up to 0.7 eV, and the standard errors leave that out.", "A stack has a gap if r²SCAN gives it over 0.3 eV at its one k-point. The others are averaged in, and the mean is unsound if they are the majority.", "By our own rule, a cell is partly crystallised if its cations' strongest Bragg peak is over half a perfect crystal's. Glassy ones have 0.15 to 0.4 of it, and some lie between.", "The hybrid's gaps of these glasses can miss those of real films by about 2 eV either way. Silica's is 9.9 eV against a measured 8.9 (Afanas'ev and Stesmans, 2000)."], "against_photoemission": "This very pair wasn't compared. In the check's Al₂Hf₂O₇ on Si, the insulator's conduction edge over the channel's valence edge is 0.76 eV below one group's measured value, and the barrier for holes is 1.77 eV above one group's measured value. In the check's HfO₂ on Si, the insulator's conduction edge over the channel's valence edge is 0.65 eV below the median of 3 series of measurements (whose values span 0.1 eV), and the barrier for holes is 1.12 eV above the median of 6 series of measurements (whose values span 0.6 eV). In the check's Hf₀.₇Si₀.₃O₂ on Si, the insulator's conduction edge over the channel's valence edge is 0.37 eV below the median of 2 series of measurements (whose values span 0.5 eV), and the barrier for holes is 1.20 eV above the median of 2 series of measurements (whose values span 0.6 eV). In the check's Hf₀.₉Si₀.₁O₂ on Si, the insulator's conduction edge over the channel's valence edge is 0.25 eV below one group's measured value, and the barrier for holes is 0.63 eV above one group's measured value. This design may miss by another amount.", "this_stack": {"electron_barrier_ev": 0.877, "hole_barrier_ev": 3.694, "r2scan_gap_at_one_k_point_ev": 0.656}, "mean_of_all_stacks": {"electron_barrier_ev": 0.735, "hole_barrier_ev": 3.835, "percent_with_a_gap": 60.0}, "partly_crystallised": false, "strongest_bragg_peak_of_the_cations": 0.232, "mean_atom_of_the_channel_faces": {"bonds_to_insulator_anions": 2.0, "bonds_to_insulator_cations": 0.0, "bonds_along_the_face": 0.0, "share_with_under_four_bonds": 0.0}, "largest_force_left_ev_angstrom": 0.119, "quench_ps": 13.8, "structure_from_learned_potential": {"lattice_angstrom": [[10.99, 0.0, 0.0], [0.0, 10.99, 0.0], [0.0, 0.0, 33.446]], "sites_fractional": [["Si", 0.0148, 0.0349, 0.4148], ["Si", 0.2385, 0.2189, 0.4112], ["Si", 0.0094, 0.5111, 0.4043], ["Si", 0.2112, 0.7109, 0.4207], ["Si", 0.5223, 0.9953, 0.415], ["Si", 0.7931, 0.3263, 0.42], ["Si", 0.5276, 0.5275, 0.4129], ["Si", 0.7304, 0.7346, 0.4082], ["Ge", 0.1338, 0.3693, 0.3704], ["Si", 0.3927, 0.1233, 0.3731], ["Ge", 0.1194, 0.8724, 0.3776], ["Si", 0.3711, 0.6289, 0.3759], ["Ge", 0.6332, 0.3847, 0.3718], ["Si", 0.8755, 0.1487, 0.3761], ["Ge", 0.6203, 0.8701, 0.3674], ["Si", 0.8783, 0.6349, 0.3675], ["Si", 0.9996, 0.2515, 0.3293], ["Ge", 0.2546, 0.9978, 0.3323], ["Si", 0.0039, 0.7576, 0.3289], ["Ge", 0.2571, 0.5022, 0.33], ["Si", 0.5054, 0.2533, 0.3305], ["Ge", 0.7542, 0.0086, 0.3315], ["Si", 0.4914, 0.7463, 0.329], ["Ge", 0.7549, 0.5052, 0.3273], ["Si", 0.1236, 0.1264, 0.2875], ["Si", 0.3764, 0.3736, 0.2875], ["Si", 0.1236, 0.6264, 0.2875], ["Si", 0.3764, 0.8736, 0.2875], ["Si", 0.6236, 0.1264, 0.2875], ["Si", 0.8764, 0.3736, 0.2875], ["Si", 0.6236, 0.6264, 0.2875], ["Si", 0.8764, 0.8736, 0.2875], ["Si", 0.9986, 0.0014, 0.2474], ["Si", 0.2514, 0.2486, 0.2474], ["Si", 0.9986, 0.5014, 0.2474], ["Si", 0.2514, 0.7486, 0.2474], ["Si", 0.4986, 0.0014, 0.2474], ["Si", 0.7514, 0.2486, 0.2474], ["Si", 0.4986, 0.5014, 0.2474], ["Si", 0.7514, 0.7486, 0.2474], ["Ge", 0.1236, 0.3736, 0.2063], ["Si", 0.3764, 0.1264, 0.2063], ["Ge", 0.1236, 0.8736, 0.2063], ["Si", 0.3764, 0.6264, 0.2063], ["Ge", 0.6236, 0.3736, 0.2063], ["Si", 0.8764, 0.1264, 0.2063], ["Ge", 0.6236, 0.8736, 0.2063], ["Si", 0.8764, 0.6264, 0.2063], ["Si", 0.9986, 0.2486, 0.1643], ["Ge", 0.2514, 0.0014, 0.1643], ["Si", 0.9986, 0.7486, 0.1643], ["Ge", 0.2514, 0.5014, 0.1643], ["Si", 0.4986, 0.2486, 0.1643], ["Ge", 0.7514, 0.0014, 0.1643], ["Si", 0.4986, 0.7486, 0.1643], ["Ge", 0.7514, 0.5014, 0.1643], ["Si", 0.1236, 0.1264, 0.1232], ["Si", 0.3764, 0.3736, 0.1232], ["Si", 0.1236, 0.6264, 0.1232], ["Si", 0.3764, 0.8736, 0.1232], ["Si", 0.6236, 0.1264, 0.1232], ["Si", 0.8764, 0.3736, 0.1232], ["Si", 0.6236, 0.6264, 0.1232], ["Si", 0.8764, 0.8736, 0.1232], ["Si", 0.9953, 0.0015, 0.0846], ["Si", 0.2572, 0.2435, 0.082], ["Si", 0.9982, 0.4984, 0.083], ["Si", 0.2547, 0.746, 0.0826], ["Si", 0.5, 0.9978, 0.0808], ["Si", 0.7443, 0.2569, 0.0851], ["Si", 0.4923, 0.5041, 0.083], ["Si", 0.7548, 0.7484, 0.0817], ["Ge", 0.1234, 0.3665, 0.0439], ["Si", 0.3796, 0.1211, 0.0374], ["Ge", 0.1131, 0.8635, 0.0458], ["Si", 0.3814, 0.6298, 0.0382], ["Ge", 0.6063, 0.3665, 0.0438], ["Si", 0.8739, 0.1375, 0.0477], ["Ge", 0.6318, 0.8747, 0.0394], ["Si", 0.8766, 0.6199, 0.0405], ["Si", 0.0123, 0.227, 0.004], ["Ge", 0.2202, 0.0013, 0.0026], ["Si", 0.0213, 0.7214, 0.0002], ["Ge", 0.2303, 0.508, 0.0019], ["Si", 0.5224, 0.2251, 0.9957], ["Ge", 0.7487, 0.0317, 0.0017], ["Si", 0.5331, 0.7317, 0.9976], ["Ge", 0.7236, 0.5042, 0.0042], ["O", 0.6552, 0.5425, 0.8966], ["O", 0.873, 0.8725, 0.6423], ["O", 0.1754, 0.4872, 0.6783], ["O", 0.9869, 0.1422, 0.5753], ["Nb", 0.5595, 0.3717, 0.7081], ["O", 0.4906, 0.2836, 0.5185], ["Hf", 0.0765, 0.3247, 0.6824], ["O", 0.8007, 0.4516, 0.6433], ["O", 0.0965, 0.3419, 0.621], ["O", 0.6313, 0.6267, 0.9844], ["Hf", 0.2148, 0.8268, 0.7695], ["O", 0.4226, 0.7024, 0.7121], ["O", 0.631, 0.0376, 0.445], ["O", 0.6347, 0.6284, 0.4232], ["O", 0.9232, 0.8942, 0.7275], ["O", 0.9765, 0.7834, 0.9581], ["O", 0.2624, 0.7544, 0.4654], ["O", 0.0274, 0.3386, 0.8859], ["O", 0.7387, 0.3458, 0.7129], ["Hf", 0.778, 0.9737, 0.4767], ["O", 0.3932, 0.0093, 0.7021], ["O", 0.8184, 0.1078, 0.7702], ["O", 0.5926, 0.0292, 0.7534], ["O", 0.4158, 0.9287, 0.4415], ["O", 0.3229, 0.704, 0.8037], ["Nb", 0.8153, 0.2128, 0.8138], ["O", 0.1082, 0.8457, 0.8159], ["O", 0.7502, 0.4128, 0.9627], ["Hf", 0.4777, 0.8219, 0.8239], ["O", 0.8385, 0.8664, 0.8075], ["Nb", 0.7137, 0.5015, 0.5995], ["O", 0.4957, 0.3498, 0.8768], ["Hf", 0.9772, 0.9528, 0.8386], ["O", 0.2493, 0.482, 0.7568], ["O", 0.2441, 0.4271, 0.9565], ["Nb", 0.9683, 0.691, 0.9003], ["O", 0.1858, 0.1656, 0.6719], ["O", 0.4943, 0.4624, 0.4549], ["O", 0.6303, 0.546, 0.7064], ["O", 0.9328, 0.5531, 0.9301], ["O", 0.3188, 0.9682, 0.6254], ["Nb", 0.0835, 0.2751, 0.5719], ["O", 0.9455, 0.0068, 0.4562], ["O", 0.718, 0.0561, 0.6729], ["O", 0.6149, 0.7988, 0.7806], ["O", 0.8759, 0.6592, 0.8557], ["O", 0.1686, 0.3005, 0.8155], ["Nb", 0.4081, 0.8357, 0.6046], ["O", 0.6497, 0.5229, 0.8157], ["Hf", 0.5003, 0.8736, 0.7241], ["Hf", 0.6611, 0.7455, 0.542], ["Hf", 0.6913, 0.8808, 0.6483], ["O", 0.3545, 0.0379, 0.5088], ["O", 0.2979, 0.2581, 0.4553], ["Hf", 0.7658, 0.9348, 0.7569], ["O", 0.5201, 0.0019, 0.8309], ["O", 0.728, 0.3327, 0.4637], ["Nb", 0.3691, 0.3878, 0.9187], ["O", 0.9226, 0.2311, 0.6749], ["Hf", 0.0183, 0.9734, 0.9401], ["O", 0.2679, 0.2483, 0.8953], ["O", 0.6303, 0.1319, 0.9829], ["Nb", 0.2743, 0.5689, 0.7125], ["O", 0.1914, 0.9326, 0.9558], ["Nb", 0.1279, 0.224, 0.8669], ["Hf", 0.8796, 0.3829, 0.9233], ["O", 0.8579, 0.0985, 0.8501], ["O", 0.6186, 0.7516, 0.8572], ["O", 0.2372, 0.2549, 0.5433], ["Hf", 0.745, 0.6842, 0.811], ["O", 0.9344, 0.6559, 0.6838], ["Nb", 0.9759, 0.8168, 0.6817], ["O", 0.1302, 0.2739, 0.7392], ["Hf", 0.1912, 0.1454, 0.7739], ["Nb", 0.6388, 0.421, 0.8601], ["Nb", 0.3494, 0.2054, 0.5056], ["O", 0.1319, 0.6813, 0.8898], ["Nb", 0.2361, 0.6221, 0.8471], ["O", 0.7563, 0.2017, 0.6088], ["O", 0.7707, 0.647, 0.5796], ["O", 0.5575, 0.5213, 0.6201], ["O", 0.1339, 0.1214, 0.4253], ["O", 0.1303, 0.8811, 0.6673], ["O", 0.9632, 0.3538, 0.5444], ["O", 0.7819, 0.3309, 0.8735], ["O", 0.6176, 0.5795, 0.5215], ["O", 0.7794, 0.8133, 0.4444], ["O", 0.8549, 0.0101, 0.9629], ["O", 0.9798, 0.439, 0.7246], ["Hf", 0.8239, 0.5284, 0.7097], ["O", 0.7684, 0.1164, 0.5152], ["O", 0.3897, 0.7357, 0.8733], ["O", 0.0921, 0.1075, 0.9892], ["O", 0.7113, 0.3804, 0.5555], ["O", 0.1063, 0.6034, 0.4286], ["O", 0.9236, 0.3364, 0.8018], ["O", 0.2971, 0.4866, 0.8685], ["O", 0.7744, 0.8615, 0.5227], ["O", 0.1091, 0.5613, 0.8158], ["O", 0.3873, 0.893, 0.7727], ["O", 0.6828, 0.6942, 0.6518], ["O", 0.9519, 0.871, 0.8918], ["O", 0.173, 0.7096, 0.7269], ["Hf", 0.6086, 0.4161, 0.4995], ["O", 0.0632, 0.0753, 0.8924], ["Nb", 0.2442, 0.0124, 0.6769], ["O", 0.5086, 0.8445, 0.6609], ["O", 0.4572, 0.2901, 0.9583], ["O", 0.1262, 0.6254, 0.9885], ["O", 0.4383, 0.5386, 0.9295], ["O", 0.4246, 0.4827, 0.6894], ["Nb", 0.523, 0.1296, 0.7927], ["Hf", 0.0752, 0.4193, 0.7786], ["Hf", 0.5279, 0.6813, 0.9073], ["O", 0.4994, 0.7901, 0.9547], ["O", 0.9111, 0.4189, 0.427], ["O", 0.5757, 0.2704, 0.6649], ["O", 0.3432, 0.8315, 0.5521], ["O", 0.0837, 0.0929, 0.8177], ["O", 0.51, 0.2814, 0.7506], ["O", 0.3574, 0.1498, 0.7943], ["Hf", 0.8231, 0.2265, 0.5547], ["O", 0.3809, 0.6864, 0.6269], ["O", 0.524, 0.803, 0.5016], ["O", 0.6833, 0.853, 0.7092], ["O", 0.5842, 0.8462, 0.5896], ["Nb", 0.5283, 0.6378, 0.666], ["O", 0.6402, 0.2421, 0.8169], ["Nb", 0.7553, 0.2171, 0.6642], ["Nb", 0.3746, 0.861, 0.4932], ["O", 0.817, 0.6184, 0.7612], ["O", 0.1815, 0.9922, 0.7394], ["O", 0.9608, 0.2806, 0.9632]]}, "structure_after_r2scan": {"lattice_angstrom": [[10.99, 0.0, 0.0], [0.0, 10.99, 0.0], [0.0, 0.0, 33.446]], "sites_fractional": [["Si", 0.0159, 0.0354, 0.4126], ["Si", 0.2376, 0.2197, 0.409], ["Si", 0.0094, 0.5106, 0.4024], ["Si", 0.2104, 0.7105, 0.418], ["Si", 0.5239, 0.9969, 0.4119], ["Si", 0.7931, 0.3258, 0.4177], ["Si", 0.5272, 0.5296, 0.4098], ["Si", 0.7313, 0.7338, 0.4057], ["Ge", 0.1339, 0.3695, 0.3692], ["Si", 0.3933, 0.1261, 0.3722], ["Ge", 0.1181, 0.8722, 0.3769], ["Si", 0.3699, 0.6301, 0.3748], ["Ge", 0.6328, 0.3843, 0.3709], ["Si", 0.8765, 0.1501, 0.3756], ["Ge", 0.6219, 0.8702, 0.3654], ["Si", 0.8795, 0.6349, 0.3664], ["Si", 0.9998, 0.2516, 0.3283], ["Ge", 0.2548, 0.998, 0.3319], ["Si", 0.004, 0.7574, 0.328], ["Ge", 0.2573, 0.5031, 0.3289], ["Si", 0.5061, 0.2539, 0.3295], ["Ge", 0.7565, 0.0106, 0.3306], ["Si", 0.4912, 0.7463, 0.328], ["Ge", 0.7554, 0.5055, 0.3266], ["Si", 0.1236, 0.1264, 0.2875], ["Si", 0.3764, 0.3736, 0.2875], ["Si", 0.1236, 0.6264, 0.2875], ["Si", 0.3764, 0.8736, 0.2875], ["Si", 0.6236, 0.1264, 0.2875], ["Si", 0.8764, 0.3736, 0.2875], ["Si", 0.6236, 0.6264, 0.2875], ["Si", 0.8764, 0.8736, 0.2875], ["Si", 0.9986, 0.0014, 0.2474], ["Si", 0.2514, 0.2486, 0.2474], ["Si", 0.9986, 0.5014, 0.2474], ["Si", 0.2514, 0.7486, 0.2474], ["Si", 0.4986, 0.0014, 0.2474], ["Si", 0.7514, 0.2486, 0.2474], ["Si", 0.4986, 0.5014, 0.2474], ["Si", 0.7514, 0.7486, 0.2474], ["Ge", 0.1236, 0.3736, 0.2063], ["Si", 0.3764, 0.1264, 0.2063], ["Ge", 0.1236, 0.8736, 0.2063], ["Si", 0.3764, 0.6264, 0.2063], ["Ge", 0.6236, 0.3736, 0.2063], ["Si", 0.8764, 0.1264, 0.2063], ["Ge", 0.6236, 0.8736, 0.2063], ["Si", 0.8764, 0.6264, 0.2063], ["Si", 0.9986, 0.2486, 0.1643], ["Ge", 0.2514, 0.0014, 0.1643], ["Si", 0.9986, 0.7486, 0.1643], ["Ge", 0.2514, 0.5014, 0.1643], ["Si", 0.4986, 0.2486, 0.1643], ["Ge", 0.7514, 0.0014, 0.1643], ["Si", 0.4986, 0.7486, 0.1643], ["Ge", 0.7514, 0.5014, 0.1643], ["Si", 0.1236, 0.1264, 0.1232], ["Si", 0.3764, 0.3736, 0.1232], ["Si", 0.1236, 0.6264, 0.1232], ["Si", 0.3764, 0.8736, 0.1232], ["Si", 0.6236, 0.1264, 0.1232], ["Si", 0.8764, 0.3736, 0.1232], ["Si", 0.6236, 0.6264, 0.1232], ["Si", 0.8764, 0.8736, 0.1232], ["Si", 0.9956, 0.0003, 0.0845], ["Si", 0.2561, 0.2439, 0.0818], ["Si", 0.9983, 0.4973, 0.0828], ["Si", 0.2535, 0.7461, 0.0822], ["Si", 0.4999, 0.9975, 0.0805], ["Si", 0.7447, 0.2558, 0.0849], ["Si", 0.4933, 0.5021, 0.0827], ["Si", 0.7541, 0.7485, 0.0814], ["Ge", 0.1212, 0.3641, 0.043], ["Si", 0.3772, 0.1202, 0.0368], ["Ge", 0.1112, 0.8629, 0.0444], ["Si", 0.381, 0.6281, 0.0378], ["Ge", 0.6068, 0.3644, 0.0428], ["Si", 0.8727, 0.1348, 0.0473], ["Ge", 0.6306, 0.8739, 0.0381], ["Si", 0.8755, 0.618, 0.04], ["Si", 0.0098, 0.2234, 0.0034], ["Ge", 0.2185, 0.9998, 0.0014], ["Si", 0.0202, 0.7168, 0.9996], ["Ge", 0.229, 0.5072, 0.0021], ["Si", 0.5211, 0.2222, 0.9954], ["Ge", 0.748, 0.0315, 0.0011], ["Si", 0.5319, 0.7283, 0.9971], ["Ge", 0.7237, 0.5016, 0.0033], ["O", 0.6449, 0.5429, 0.8944], ["O", 0.8647, 0.8631, 0.6412], ["O", 0.1642, 0.4823, 0.6767], ["O", 0.9812, 0.1457, 0.5707], ["Nb", 0.55, 0.3658, 0.7051], ["O", 0.4881, 0.2886, 0.5153], ["Hf", 0.0645, 0.318, 0.6804], ["O", 0.793, 0.4475, 0.6409], ["O", 0.0865, 0.3388, 0.6194], ["O", 0.6313, 0.6246, 0.9838], ["Hf", 0.2045, 0.8192, 0.7671], ["O", 0.4157, 0.6958, 0.7098], ["O", 0.6334, 0.0383, 0.4418], ["O", 0.6351, 0.6284, 0.4208], ["O", 0.9133, 0.8889, 0.7261], ["O", 0.973, 0.7781, 0.9571], ["O", 0.2633, 0.7554, 0.4625], ["O", 0.0173, 0.3238, 0.8834], ["O", 0.7269, 0.3401, 0.7099], ["Hf", 0.779, 0.9717, 0.4737], ["O", 0.3838, 0.0017, 0.6989], ["O", 0.8054, 0.1024, 0.7712], ["O", 0.5826, 0.025, 0.7511], ["O", 0.4174, 0.9262, 0.4377], ["O", 0.313, 0.6968, 0.8005], ["Nb", 0.8066, 0.2096, 0.8149], ["O", 0.0979, 0.8389, 0.8132], ["O", 0.743, 0.4141, 0.9598], ["Hf", 0.4675, 0.8174, 0.8212], ["O", 0.8293, 0.8625, 0.8064], ["Nb", 0.7077, 0.5027, 0.5973], ["O", 0.4855, 0.3507, 0.8743], ["Hf", 0.9698, 0.9465, 0.8381], ["O", 0.2415, 0.4737, 0.7543], ["O", 0.2412, 0.4229, 0.9563], ["Nb", 0.9598, 0.6873, 0.9], ["O", 0.1776, 0.1607, 0.6696], ["O", 0.4926, 0.4638, 0.4518], ["O", 0.6197, 0.5389, 0.7036], ["O", 0.9326, 0.5442, 0.9279], ["O", 0.3097, 0.9612, 0.6232], ["Nb", 0.0786, 0.2785, 0.569], ["O", 0.9465, 0.0053, 0.4542], ["O", 0.7046, 0.054, 0.6643], ["O", 0.6067, 0.7955, 0.7779], ["O", 0.866, 0.6573, 0.8551], ["O", 0.1587, 0.2927, 0.8131], ["Nb", 0.401, 0.8324, 0.6016], ["O", 0.6412, 0.5193, 0.8136], ["Hf", 0.4921, 0.869, 0.7217], ["Hf", 0.6597, 0.7496, 0.5387], ["Hf", 0.6825, 0.8753, 0.6451], ["O", 0.3557, 0.0424, 0.5042], ["O", 0.2956, 0.2645, 0.4529], ["Hf", 0.7564, 0.9304, 0.7559], ["O", 0.5095, 0.997, 0.8277], ["O", 0.7296, 0.3353, 0.4622], ["Nb", 0.3632, 0.3809, 0.9189], ["O", 0.9113, 0.2252, 0.6721], ["Hf", 0.016, 0.9679, 0.9397], ["O", 0.262, 0.2458, 0.8934], ["O", 0.6298, 0.1312, 0.9814], ["Nb", 0.2654, 0.5619, 0.7103], ["O", 0.1901, 0.93, 0.9545], ["Nb", 0.1229, 0.2142, 0.865], ["Hf", 0.8731, 0.3761, 0.9224], ["O", 0.8549, 0.0953, 0.8502], ["O", 0.6072, 0.7478, 0.8543], ["O", 0.2316, 0.2564, 0.5405], ["Hf", 0.7358, 0.6812, 0.8104], ["O", 0.9243, 0.6486, 0.6822], ["Nb", 0.9674, 0.8095, 0.6807], ["O", 0.1198, 0.2667, 0.7369], ["Hf", 0.182, 0.1387, 0.7717], ["Nb", 0.6297, 0.4196, 0.8587], ["Nb", 0.3471, 0.2101, 0.5029], ["O", 0.1212, 0.6817, 0.8867], ["Nb", 0.2265, 0.6179, 0.8453], ["O", 0.7534, 0.2093, 0.6041], ["O", 0.7637, 0.6486, 0.5781], ["O", 0.5488, 0.5179, 0.6165], ["O", 0.1353, 0.1208, 0.4237], ["O", 0.1195, 0.8761, 0.6647], ["O", 0.961, 0.3607, 0.5415], ["O", 0.7732, 0.3279, 0.8715], ["O", 0.6194, 0.5859, 0.5164], ["O", 0.7796, 0.8122, 0.4424], ["O", 0.8523, 0.0077, 0.9614], ["O", 0.9682, 0.4318, 0.7228], ["Hf", 0.8132, 0.524, 0.7086], ["O", 0.7686, 0.1177, 0.5116], ["O", 0.3784, 0.7321, 0.8702], ["O", 0.0892, 0.1054, 0.987], ["O", 0.7085, 0.3869, 0.5525], ["O", 0.1066, 0.6025, 0.4268], ["O", 0.9132, 0.3312, 0.7997], ["O", 0.2846, 0.4837, 0.8675], ["O", 0.7776, 0.8623, 0.521], ["O", 0.1011, 0.5554, 0.813], ["O", 0.377, 0.8862, 0.7697], ["O", 0.6745, 0.6861, 0.6503], ["O", 0.943, 0.867, 0.891], ["O", 0.1636, 0.7042, 0.7238], ["Hf", 0.6068, 0.421, 0.4958], ["O", 0.0647, 0.0631, 0.89], ["Nb", 0.2334, 0.0063, 0.6747], ["O", 0.501, 0.8354, 0.6586], ["O", 0.4568, 0.2863, 0.9567], ["O", 0.1261, 0.6235, 0.9865], ["O", 0.4298, 0.5355, 0.9271], ["O", 0.4146, 0.478, 0.6858], ["Nb", 0.5144, 0.1266, 0.7905], ["Hf", 0.0661, 0.4117, 0.7768], ["Hf", 0.5154, 0.6795, 0.9058], ["O", 0.4952, 0.7848, 0.9537], ["O", 0.9104, 0.4197, 0.4252], ["O", 0.567, 0.27, 0.6604], ["O", 0.344, 0.83, 0.5491], ["O", 0.0771, 0.0842, 0.8155], ["O", 0.5008, 0.2725, 0.7471], ["O", 0.3482, 0.1451, 0.7918], ["Hf", 0.8208, 0.2318, 0.5497], ["O", 0.3735, 0.6815, 0.6233], ["O", 0.5271, 0.8147, 0.4989], ["O", 0.6751, 0.8561, 0.7062], ["O", 0.5794, 0.8455, 0.5875], ["Nb", 0.5173, 0.6321, 0.6628], ["O", 0.6299, 0.2374, 0.8156], ["Nb", 0.7449, 0.2163, 0.6591], ["Nb", 0.3747, 0.8654, 0.4893], ["O", 0.8052, 0.616, 0.7593], ["O", 0.1728, 0.9858, 0.7368], ["O", 0.956, 0.2797, 0.963]]}, "definitions": "The barrier for holes is the channel's valence edge less the insulator's, and that for electrons is the insulator's conduction edge less the channel's. By our own rule, the glass's valence edge passes over one filled level for every 20 anions, which in oxides usually puts it 0.2 to 0.7 eV under the highest, and with nitrogen can put it further. Its conduction edge passes over up to as many empty levels that are spread over fewer than ten atoms.", "run_times": ["r²SCAN and HSE06 on the channel's crystal in our DFT code (8 atoms): 120 s on 16 vCPUs (Intel Xeon).", "melt, quench and vibrations of the glass with PET-MAD, 6 runs (104 atoms): 812 to 905 s each on 4 vCPUs (Intel Xeon).", "r²SCAN relaxation of the glass in our DFT code, 6 runs (104 atoms): 256 to 833 s each on 16 vCPUs (AMD EPYC, Intel Xeon).", "levels of the glass in our DFT code, once with HSE06 and twice with dielectric-dependent PBE0, 6 runs (104 atoms): 394 to 778 s each on 16 vCPUs (AMD EPYC, Intel Xeon).", "melt and quench of the insulator on the channel with PET-MAD, 10 runs (221 atoms): 998 to 1,683 s each on 16 vCPUs (AMD EPYC).", "r²SCAN relaxation of the stack in our DFT code, 10 runs (221 atoms): 234 to 936 s each on 16 vCPUs (AMD EPYC, Intel Xeon)."]}